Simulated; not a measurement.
{"formula": "CaCu2Si", "space_group": "Cmcm", "property": "band gap", "method": {"name": "HSE06, without phonons or spin–orbit coupling", "program": "dft", "known_error": "In our tests HSE06 closed several narrow gaps, of up to 0.3 eV, and an optical one of 0.75 eV. A zero can also be false where the real crystal has a lower symmetry."}, "values": {"band_gap_eV": 0.0}, "structure": {"cell": {"a": 3.912, "b": 10.499, "c": 6.834}, "sites": [["Ca", "4c", 0, 0.0456, 0.25], ["Cu", "8f", 0, 0.3207, 0.0665], ["Si", "4c", 0, 0.7638, 0.25]], "relaxed_in": "r²SCAN", "starting_structure": "a calculated one from the Alexandria database"}, "ground_state": {"method": "r²SCAN", "program": "dft", "energy_above_hull_meV_per_atom": 51, "band_gap_eV": 0.0, "magnetic_order": "none"}, "notes_on_the_results": {"notes": ["The remaining notes are on the crystal's structure and ground state.", "The crystal lies 51 meV per atom above another structure of this formula, one from Alexandria in space group P6_3/mmc."]}, "run_times": {"this_property": ["HSE06 single point with band energies (8 atoms, 108 k-points, bands at 11 k-points): 38 s on 16 vCPUs (Intel Xeon)."]}}